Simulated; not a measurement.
{"formula": "PrAs", "space_group": "Fm-3m", "property": "relaxed structure and ground state", "method": {"name": "vdW-DF3-opt2", "program": "VASP 6.6.1", "in_general": "The crystal is relaxed with density functional theory in VASP, a plane-wave PAW code, using vdW-DF3-opt2, a nonlocal van der Waals functional, with spin. DFT starts from a learned potential's guess (PET-MAD or PET-OMat) where that lies near the starting structure, and from the starting structure too where the guess goes far. A few collinear magnetic orders are tried wherever a moment survives, and the relaxation keeps the starting symmetry unless such an order lowers it. All this is at 0 K, for perfectly ordered crystals, without zero-point energy, spin–orbit coupling or a Hubbard U. VASP gives the energies, forces and stresses, and our own optimiser moves the atoms and the cell, with the stress corrected for the finite cutoff.", "caveats": ["Holding 4f in the core can leave false steps in formation energy against La and Lu, which keep it in the valence. We haven't measured them in vdW-DF3-opt2. A frozen 4f shell overstates the lanthanides' contraction. In our r²SCAN tests against measured cells, insulators' volumes were typically 2% too large with Pr or Nd and 1 to 2% too small with Dy to Tm, against 0.5% too large with Y, La or Lu.", "Our PAW files hold the 4f electrons of Pr in the core, as those of a trivalent ion, so its 4f moments and levels are left out unless a method treats that shell by name."]}, "notes": ["Pr is calculated as trivalent, with its 4f electrons held in the core, so their moment and levels are left out.", "Holding 4f in the core can leave false steps in formation energy against La and Lu, which keep it in the valence. We haven't measured them in vdW-DF3-opt2. A frozen 4f shell overstates the lanthanides' contraction. In our r²SCAN tests against measured cells, insulators' volumes were typically 2% too large with Pr or Nd and 1 to 2% too small with Dy to Tm, against 0.5% too large with Y, La or Lu."], "values": {"volume_Å3_per_atom": 27.56, "density_g_per_cm3": 6.5, "formation_energy_eV_per_atom": -1.546, "band_gap_eV": 0.0, "magnetic_order_without_4f_moments": "none"}, "structure": {"cell": {"a": 6.041}, "sites": [["Pr", "4a", 0, 0, 0], ["As", "4b", 0.5, 0.5, 0.5]], "relaxed_in": "vdW-DF3-opt2", "starting_structure": "a measured one from the Crystallography Open Database", "before_relaxation": {"space_group": "Fm-3m", "cell": {"a": 5.997}, "sites": [["Pr", "4a", 0, 0, 0], ["As", "4b", 0.5, 0.5, 0.5]]}}, "measured": ["Measured at an unlisted temperature: a = 5.997 Å (Wyckoff, Crystal Structures, volume 1, 1963; COD 9008698). The relaxed volume is 2.2% larger."], "notes_on_the_results": {"notes": ["Relaxed PrAs: space group Fm-3m, 2 atoms in the primitive cell, 27.56 Å³ per atom, 6.50 g/cm³", "Neighbours: Pr has 6 As at 3.02 Å [PrAs₆ octahedron]. As has 6 Pr at 3.02 Å.", "Formation energy: −1.546 eV per atom, from double hcp Pr (space group P6_3/mmc) and grey As (space group R-3m).", "Magnetism: no moments. No lower state came from starting with parallel spins. Pr's 4f moment is left out, since its 4f electrons are held in the core.", "Band gap (vdW-DF3-opt2): none, so it is a metal. Its electrons could fill whole bands, but these overlap the next by at least 0.74 eV. The density of states at the Fermi level, averaged over about 0.1 eV, is 0.12 per eV per atom."]}, "run_times": {"this_calculation": ["VASP, vdW-DF3-opt2 single point, 3 runs (2 atoms, light settings): from 12 s (9×9×9 k-mesh) to 23 s (9×9×9 k-mesh, spin-polarised) on 16 vCPUs (AMD EPYC), summing to 52 s.", "The learned potential PET-OMat, finite-difference Hessian to precondition DFT's relaxation, 2 runs (2 atoms): 12 to 13 s each on 4 vCPUs (AMD EPYC).", "VASP, vdW-DF3-opt2 relaxation, 2 runs (2 atoms, 3 steps): 28 s (1,024 k-points) and 68 s (2,000 k-points) on 16 vCPUs (AMD EPYC).", "VASP, vdW-DF3-opt2 single point with band energies (2 atoms, 9×9×9 k-mesh, bands at 72 k-points): 26 s on 16 vCPUs (AMD EPYC).", "Together these used 48 vCPU-minutes."]}}